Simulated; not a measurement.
{"formula": "CaMg2Bi2", "space_group": "P-3m1", "property": "point defect", "of": {"defect": "Al on Mg's site"}, "method": {"name": "r²SCAN+rVV10 supercell at one k-point, searched from several starting structures in PBEsol, corrected for its size, and set against HSE06's band edges", "program": "VASP 6.6.1, with our DFT code for the band edges and the permittivity, and pydefect 0.10.1 for the correction", "known_error": "Twenty donors' levels were 0.15 eV from measured ones on average, but the seven deeper than 0.1 eV were 0.4 off and the worst 1.4; formation energies were 0.5 eV off for Schottky and Frenkel pairs, nearly all in halides, and a like calculation of neutral oxygen vacancies was 0.8 eV off."}, "notes": ["Charges from +1 to −1 were calculated, in a supercell of 50 atoms whose images lie 11.2 Å apart. There, at one mean-value k-point, away from Γ, VASP relaxed ten defect structures with PBEsol, and then, with r²SCAN+rVV10, the best at each charge that the defect held. A relaxation stops, often at its first step in the second functional, once it is predicted to gain under 4 meV more in the first or 8 meV in the second, and that gain is counted. One that runs out of steps may have up to 50 meV left. The size correction (after Kumagai and Oba) uses a static permittivity of 16.1 to 18.0 by axis.", "The remaining notes are on the crystal's structure and ground state.", "The ground state's two gaps alone don't show whether spin–orbit coupling has inverted the bands.", "Without spin–orbit coupling, the gap in r²SCAN+rVV10 of a compound of Pb, Bi or Po can be far wider than the real one, as it is in PbTe and Bi₂Te₃.", "With spin–orbit coupling a gap in r²SCAN+rVV10 is usually too narrow, unless the bands are inverted, so it needn't be nearer the real one than the gap without."], "caution": "Some of these results are doubtful; see the notes after them.", "structure": {"cell": {"a": 4.735, "c": 7.652}, "sites": [["Ca", "1a", 0, 0, 0], ["Mg", "2d", "1/3", "2/3", 0.3715], ["Bi", "2d", "1/3", "2/3", 0.7591]], "relaxed_in": "r²SCAN+rVV10", "starting_structure": "a measured one from the Crystallography Open Database"}, "values": {"host_band_gap_eV": 1.12, "stable_charges": [1, 0, -1], "transition_levels": [{"charges": "+1/0", "above_valence_band_eV": 0.91, "below_conduction_band_eV": 0.2}, {"charges": "0/-1", "above_valence_band_eV": 0.94, "below_conduction_band_eV": 0.18}], "formation_energy_with_fermi_level_at_valence_band_top_eV": {"+1": 0.06, "0": 0.97, "-1": 1.91}, "formation_energy_with_fermi_level_in_mid_gap_eV": 0.62, "growth_for_these_energies": {"favours_the_defect": "most", "chemical_potentials_from_elements_at_0_K_eV": {"Al": 0.0, "Mg": -0.76}, "in_equilibrium_with": ["elemental Al", "elemental Bi", "solid Ca₅Al₂Bi₆ from the Materials Project"]}, "unpaired_electrons": {"+1": 0, "0": 1, "-1": 0}}, "ground_state": {"method": "r²SCAN+rVV10", "program": "our DFT code", "energy_above_hull_meV_per_atom": 0, "magnetic_order": "none"}, "notes_on_the_results": {"notes": ["Aligned by the mean electrostatic potential, HSE06's valence-band top lies 0.13 eV below r²SCAN+rVV10's, and its conduction-band bottom 0.01 eV below r²SCAN+rVV10's, whose gap is 1.00 eV with the supercell's settings. These values leave out spin–orbit coupling, which narrows the ground state's gap by 0.58 eV. Unless it is said below, a deep level stays put while those edges move, so its depth changes by that edge's shift.", "At a charge of 0 the electron has a wide orbital made of the band's own states, so that electron's energy is counted from the conduction-band bottom, and moves with it from r²SCAN to HSE06.", "At a charge of +1, it has 4 Bi at 2.81 to 2.84 Å and 3 Mg at 3.36 to 3.39 Å, where Mg had 4 Bi at 2.91 to 2.97 Å and 3 Mg at 3.37 Å. At a charge of 0, with one unpaired electron, it has 4 Bi at 2.85 to 2.90 Å and 3 Mg at 3.38 to 3.44 Å, where Mg had 4 Bi at 2.91 to 2.97 Å and 3 Mg at 3.37 Å. At a charge of −1, it has 5 Mg at 2.92 to 3.35 Å, 3 Bi at 3.03 to 3.10 Å and 1 Ca at 3.60 Å, where Mg had 4 Bi at 2.91 to 2.97 Å and 3 Mg at 3.37 Å (of which 1 Mg is now 4.92 Å away and 1 Bi is now 5.22 Å away), and lies 2.3 Å off the site.", "The following capture's numbers are only for information, and aren't settled, since a carrier has a wide orbital, which so small a cell confines. At a charge of 0 the defect can capture a hole from the valence-band top, which frees 0.91 eV. The atoms then move, by 2.1 amu^½ Å in mass-weighted distance, and give 0.10 eV to phonons, so the emission peaks at 0.82 eV. Of that relaxation, 0.05 eV is the correction for the cell's size, mostly for the ions' polarisation beyond it. The motion and its forces are only those within the cell. They relax too little within the cell for the phonons' energy to be told from noise, but by a classical estimate the band is 0.17 eV wide at half its height at 300 K. As it came, that energy is 20 meV, for a Huang–Rhys factor of 4.8, which is only for information. The two states' parabolas cross 1.7 eV up, which is the classical barrier to capture without light. Any error in HSE06's gap passes into these energies.", "The charge 0 is stable by only 0.01 eV, which is within this method's error, so it may not be stable at all. At a charge of −1 it has moved so far that it is really an interstitial beside a vacancy. Only the nearest neighbours are listed, so longer bonds may be left out."]}, "run_times": {"this_property": ["Our DFT code, r²SCAN single point, 2 runs (5 atoms): 6 s (75 k-points) and 9 s (288 k-points) on 4 vCPUs (Intel Xeon).", "Our DFT code, r²SCAN single point with band energies, 3 runs (5 atoms): from 6 s (75 k-points, bands at 25 k-points) to 10 s (75 k-points, bands at 68 k-points) on 4 vCPUs, summing to 22 s.", "Our DFT code, HSE06 single point (5 atoms, 144 k-points): 21 s on 16 vCPUs (AMD EPYC).", "Our DFT code, r²SCAN DFPT Γ-point phonons, permittivity and Born charges with their ground state (5 atoms, 196 k-points, further k-points of its own for the field's response): 39 s on 16 vCPUs (AMD EPYC).", "pydefect, finite-size charge corrections, 11 runs: 2 to 4 s each on 4 vCPUs, summing to 30 s.", "Its runs, timed or not, include those on the perfect crystal, and any on an element, but not those behind its hull of competing phases."]}}